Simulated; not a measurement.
{"material": "amorphous Zr₀.₇La₀.₃O₁.₁₃N₀.₄₈ on monolayer MoS₂", "family": "amorphous insulators on monolayer channels", "design": {"channel": "MoS2", "host": "Zr", "guest": "La", "share": 0.3, "nitrogen": 0.3}, "what": "one periodic stack of amorphous Zr₀.₇La₀.₃O₁.₁₃N₀.₄₈ and monolayer MoS₂, with two interfaces", "formula": "La12Mo12Zr28H8N20O48S24", "method": "A stack is periodic, with one perfect trigonal prismatic sheet of 12 formula units between the two faces of a film of the insulator. The film was melted and quenched alone by the learned potential PET-MAD, with every mass set to 25 u, and four hydrogens on each face, which extra anions balance (two H₂O in an oxide). Restraints kept it within 21 Å, the anions apart, and each hydrogen on an anion near its face. That potential, with D3's dispersion, laid the sheet on the film and set the stack's height. Then r²SCAN+rVV10 relaxed its atoms for up to about eight steps at Γ, and r²SCAN at one other k-point lined up the sheet and the film's middle by the potentials at their atoms. The insulator's edges are medians over 6 cells of the glass alone, which PET-MAD quenched and r²SCAN relaxed. They are from PBE0 with 1/ε∞ of exact exchange, in one snapshot of PET-MAD's zero-point and 300 K vibrations. The sheet is cut from the 2H crystal, as r²SCAN+rVV10 relaxes that. Its edges are the free sheet's in HSE06, each moved as spin–orbit coupling moves r²SCAN's. The code is our DFT code, but for the crystal, the spin–orbit shifts and the glass's ε∞, which are VASP's.", "check_against_measurements": {"summary": "This method failed its check, against 20 barriers for holes by photoemission on MoS₂ and WS₂ of one or more layers. A change of insulator was 1.31 eV off (root mean square), where 0.5 was allowed and predicting no change gives 1.28. The values were 1.0 eV off, and the worst, one each of TiO₂ and ZnO, 2.5 eV. Three changes of channel on silica were 0.95 eV off, against 0.57. Six conduction edges by internal photoemission were from 0.4 eV too low to 1.4 eV too high. These figures are from before hydrogen was tethered to the anions in the melt. The channel's gap, which the barrier for electrons subtracts, is unchecked, as are the density, the permittivity and the bonds.", "properties": {}}, "caveats": ["The barriers rest on the dipoles of the film's faces, which the potential and the assumed amount of hydrogen set, and the standard errors leave that out. The potential feels no long-range field, and nothing keeps a film unpolarised. So a stack's barriers are for the film's middle, between faces whose own can differ by 2 eV. An insulator that is grown on a sheet may meet it quite differently, and its screening of the sheet's gap isn't included.", "A stack has a gap if r²SCAN gives it over 0.3 eV at its one k-point. The others are averaged in, and the mean is unsound if they are the majority.", "By our own rule, a cell is partly crystallised if its cations' strongest Bragg peak is over half a perfect crystal's. Glassy ones have 0.15 to 0.4 of it, and some lie between.", "The hybrid's gaps of these glasses can miss those of real films by about 2 eV either way. Silica's is 9.9 eV against a measured 8.9 (Afanas'ev and Stesmans, 2000).", "The quick quench leaves defects in some films, such as molecules of water, or silicon with under four anions."], "against_photoemission": "This very pair wasn't compared. In the check's ZrO₂ on monolayer MoS₂, the barrier for holes is 1.51 eV below one group's measured value. In the check's ZrO₂ on multilayer MoS₂, the barrier for holes is 0.23 eV above one group's measured value. Those two groups' measurements conflict by about 1.7 eV, once the calculated change with thickness is allowed for. Nitrogen moves the valence edge, and this design may miss by another amount.", "this_stack": {"electron_barrier_ev": 2.824, "hole_barrier_ev": -1.031, "r2scan_gap_at_one_k_point_ev": 0.377}, "mean_of_all_stacks": {"electron_barrier_ev": 2.581, "hole_barrier_ev": -0.789, "percent_with_a_gap": 93.75}, "partly_crystallised": false, "strongest_bragg_peak_of_the_cations": 0.394, "closest_pair_across_without_hydrogen": {"atoms": "S–O", "angstrom": 2.98}, "hydrogens_on_no_anion": 0, "oxygens_with_two_or_more_hydrogens": 0, "quench_ps": 15.0, "structure_from_learned_potential": {"lattice_angstrom": [[11.0, 0.0, 0.0], [-5.5, 9.526, 0.0], [0.0, 0.0, 23.92]], "sites_fractional": [["Mo", 0.1873, 0.6846, 0.0535], ["S", 0.8539, 0.3519, 0.9885], ["S", 0.853, 0.3514, 0.1187], ["Mo", 0.3543, 0.0184, 0.0518], ["S", 0.0199, 0.6834, 0.9894], ["S", 0.0211, 0.686, 0.1188], ["Mo", 0.1866, 0.1868, 0.0526], ["S", 0.8542, 0.8532, 0.9877], ["S", 0.8532, 0.8529, 0.1182], ["Mo", 0.3536, 0.5204, 0.0531], ["S", 0.0199, 0.1866, 0.9878], ["S", 0.0205, 0.1854, 0.1184], ["Mo", 0.5202, 0.8518, 0.0526], ["S", 0.1863, 0.5185, 0.9884], ["S", 0.187, 0.519, 0.1188], ["Mo", 0.5205, 0.3531, 0.0519], ["S", 0.1874, 0.0208, 0.9881], ["S", 0.19, 0.0207, 0.1162], ["Mo", 0.6869, 0.6878, 0.0523], ["S", 0.3531, 0.3535, 0.9877], ["S", 0.3545, 0.3531, 0.1169], ["Mo", 0.8536, 0.0191, 0.053], ["S", 0.5197, 0.6855, 0.9876], ["S", 0.5206, 0.6867, 0.1179], ["Mo", 0.6878, 0.1848, 0.053], ["S", 0.3525, 0.8505, 0.9872], ["S", 0.3538, 0.853, 0.1177], ["Mo", 0.8533, 0.5182, 0.0535], ["S", 0.5218, 0.1858, 0.9874], ["S", 0.5196, 0.1853, 0.1169], ["Mo", 0.02, 0.8524, 0.0532], ["S", 0.6883, 0.5205, 0.9875], ["S", 0.6861, 0.5225, 0.1165], ["Mo", 0.0204, 0.3522, 0.0536], ["S", 0.6872, 0.019, 0.9876], ["S", 0.6865, 0.018, 0.1178], ["Zr", 0.6067, 0.9582, 0.6113], ["N", 0.4576, 0.2266, 0.5475], ["Zr", 0.1671, 0.7981, 0.6726], ["Zr", 0.1753, 0.4877, 0.6416], ["La", 0.6472, 0.8418, 0.3296], ["O", 0.0976, 0.4179, 0.8182], ["N", 0.4487, 0.7647, 0.8025], ["O", 0.8186, 0.4937, 0.5493], ["Zr", 0.9102, 0.3805, 0.3637], ["Zr", 0.479, 0.4445, 0.4028], ["N", 0.4982, 0.2777, 0.4393], ["Zr", 0.0715, 0.9101, 0.5312], ["N", 0.6608, 0.5375, 0.6465], ["O", 0.6556, 0.1664, 0.6381], ["O", 0.8291, 0.4122, 0.7061], ["N", 0.167, 0.6094, 0.7198], ["O", 0.0148, 0.0105, 0.7187], ["N", 0.4042, 0.5459, 0.6908], ["N", 0.8236, 0.0543, 0.6352], ["Zr", 0.5312, 0.2005, 0.3596], ["O", 0.3998, 0.0213, 0.4044], ["Zr", 0.7774, 0.1227, 0.4493], ["O", 0.4563, 0.988, 0.5715], ["Zr", 0.3314, 0.0819, 0.7622], ["O", 0.2444, 0.3639, 0.359], ["O", 0.1747, 0.1065, 0.4828], ["Zr", 0.9846, 0.884, 0.3007], ["Zr", 0.9196, 0.0823, 0.5603], ["O", 0.2818, 0.3557, 0.2452], ["O", 0.4477, 0.0988, 0.2908], ["Zr", 0.4653, 0.1695, 0.6347], ["N", 0.9696, 0.4063, 0.6105], ["Zr", 0.9928, 0.4736, 0.767], ["O", 0.7904, 0.7241, 0.3476], ["N", 0.3087, 0.725, 0.63], ["O", 0.6598, 0.39, 0.2285], ["O", 0.6829, 0.5639, 0.4439], ["O", 0.9534, 0.2177, 0.382], ["O", 0.0867, 0.299, 0.6858], ["O", 0.4259, 0.753, 0.497], ["N", 0.277, 0.0288, 0.6704], ["O", 0.2766, 0.4419, 0.5813], ["La", 0.9475, 0.8071, 0.7882], ["Zr", 0.8436, 0.5284, 0.6389], ["O", 0.2012, 0.0921, 0.8274], ["Zr", 0.1772, 0.9415, 0.4082], ["Zr", 0.7113, 0.5593, 0.2828], ["La", 0.0669, 0.2073, 0.7951], ["O", 0.8322, 0.4988, 0.3337], ["O", 0.6853, 0.2206, 0.4938], ["O", 0.2855, 0.2483, 0.7441], ["La", 0.548, 0.4581, 0.7348], ["Zr", 0.4614, 0.09, 0.49], ["O", 0.1277, 0.1351, 0.585], ["La", 0.0977, 0.6459, 0.2768], ["N", 0.8821, 0.8836, 0.5552], ["Zr", 0.8561, 0.2407, 0.6706], ["N", 0.4747, 0.6271, 0.3793], ["N", 0.0776, 0.7837, 0.3517], ["O", 0.139, 0.5806, 0.5135], ["La", 0.2373, 0.765, 0.8371], ["O", 0.2633, 0.9143, 0.493], ["Zr", 0.1756, 0.1629, 0.6715], ["N", 0.3289, 0.6715, 0.2688], ["N", 0.1106, 0.0608, 0.3655], ["O", 0.724, 0.6954, 0.7532], ["O", 0.5182, 0.4923, 0.5316], ["O", 0.8466, 0.9919, 0.8297], ["O", 0.8595, 0.2174, 0.7556], ["O", 0.5996, 0.7612, 0.6003], ["Zr", 0.9497, 0.417, 0.5223], ["O", 0.8618, 0.9754, 0.2907], ["Zr", 0.2875, 0.7724, 0.5489], ["O", 0.7101, 0.1968, 0.3777], ["La", 0.659, 0.7681, 0.4942], ["Zr", 0.3939, 0.7103, 0.7159], ["O", 0.7201, 0.9319, 0.4206], ["Zr", 0.4919, 0.5476, 0.6133], ["La", 0.2749, 0.5878, 0.4288], ["N", 0.5217, 0.3867, 0.3273], ["N", 0.9675, 0.2374, 0.4931], ["Zr", 0.3826, 0.5247, 0.295], ["La", 0.8073, 0.8179, 0.6637], ["O", 0.566, 0.9084, 0.6973], ["Zr", 0.6353, 0.4028, 0.5035], ["O", 0.5848, 0.6397, 0.2654], ["O", 0.4375, 0.0157, 0.8119], ["O", 0.189, 0.8645, 0.76], ["La", 0.387, 0.2149, 0.2341], ["Zr", 0.122, 0.2127, 0.4189], ["La", 0.6353, 0.0093, 0.7876], ["O", 0.9091, 0.7029, 0.2508], ["O", 0.9833, 0.6148, 0.812], ["O", 0.2951, 0.382, 0.4625], ["Zr", 0.3055, 0.2872, 0.5377], ["O", 0.7118, 0.0002, 0.5277], ["O", 0.9002, 0.4707, 0.4391], ["O", 0.0945, 0.8543, 0.8753], ["O", 0.941, 0.361, 0.2726], ["N", 0.9573, 0.7148, 0.6775], ["N", 0.1302, 0.0389, 0.2457], ["O", 0.1109, 0.5277, 0.3551], ["La", 0.0601, 0.2062, 0.2823], ["O", 0.3802, 0.3051, 0.6332], ["Zr", 0.8878, 0.6522, 0.4043], ["O", 0.1249, 0.8005, 0.585], ["N", 0.9946, 0.8089, 0.4584], ["O", 0.515, 0.2262, 0.7213], ["H", 0.8581, 0.3333, 0.2502], ["H", 0.0898, 0.0107, 0.2062], ["H", 0.3729, 0.7137, 0.2307], ["H", 0.7082, 0.4063, 0.1934], ["H", 0.0535, 0.8214, 0.9117], ["H", 0.8366, 0.9725, 0.8693], ["H", 0.4816, 0.6995, 0.8184], ["H", 0.1763, 0.023, 0.8576]]}, "structure_after_r2scan": {"lattice_angstrom": [[11.0, 0.0, 0.0], [-5.5, 9.526, 0.0], [0.0, 0.0, 23.92]], "sites_fractional": [["Mo", 0.2286, 0.7057, 0.0504], ["S", 0.8951, 0.3736, 0.9844], ["S", 0.8936, 0.3722, 0.1154], ["Mo", 0.3942, 0.0394, 0.0483], ["S", 0.0615, 0.7045, 0.9864], ["S", 0.0616, 0.7062, 0.116], ["Mo", 0.2283, 0.2069, 0.0494], ["S", 0.896, 0.8744, 0.9841], ["S", 0.894, 0.8735, 0.1151], ["Mo", 0.3948, 0.5405, 0.0496], ["S", 0.0616, 0.2075, 0.9842], ["S", 0.0616, 0.2063, 0.1152], ["Mo", 0.5612, 0.8731, 0.049], ["S", 0.2277, 0.5397, 0.9845], ["S", 0.2286, 0.5394, 0.1158], ["Mo", 0.5617, 0.3738, 0.0484], ["S", 0.2266, 0.0394, 0.984], ["S", 0.2305, 0.0409, 0.1144], ["Mo", 0.7282, 0.7081, 0.0488], ["S", 0.3941, 0.3737, 0.9837], ["S", 0.3965, 0.3739, 0.1143], ["Mo", 0.895, 0.0403, 0.0495], ["S", 0.5607, 0.7065, 0.9837], ["S", 0.5617, 0.7076, 0.1148], ["Mo", 0.7279, 0.2064, 0.0492], ["S", 0.3931, 0.8712, 0.9836], ["S", 0.3957, 0.8743, 0.1147], ["Mo", 0.8943, 0.5392, 0.0502], ["S", 0.5618, 0.2066, 0.9833], ["S", 0.5596, 0.2058, 0.1137], ["Mo", 0.0616, 0.8735, 0.0502], ["S", 0.7297, 0.5412, 0.9836], ["S", 0.7272, 0.5422, 0.1133], ["Mo", 0.0614, 0.3735, 0.05], ["S", 0.7283, 0.0401, 0.9839], ["S", 0.7278, 0.0396, 0.1146], ["Zr", 0.5947, 0.954, 0.6121], ["N", 0.4451, 0.2211, 0.5488], ["Zr", 0.1501, 0.7928, 0.6752], ["Zr", 0.162, 0.4831, 0.6429], ["La", 0.6396, 0.8338, 0.3323], ["O", 0.075, 0.4095, 0.8223], ["N", 0.4346, 0.753, 0.8042], ["O", 0.8055, 0.4877, 0.5497], ["Zr", 0.9013, 0.3731, 0.3632], ["Zr", 0.4601, 0.4306, 0.4021], ["N", 0.4825, 0.2686, 0.4399], ["Zr", 0.0562, 0.9028, 0.5328], ["N", 0.644, 0.5269, 0.6477], ["O", 0.641, 0.1584, 0.6405], ["O", 0.8161, 0.4066, 0.7075], ["N", 0.1547, 0.6102, 0.7255], ["O", 0.0006, 0.0059, 0.7201], ["N", 0.3892, 0.5382, 0.6919], ["N", 0.8115, 0.0491, 0.6357], ["Zr", 0.5206, 0.1916, 0.3607], ["O", 0.3905, 0.0129, 0.4056], ["Zr", 0.766, 0.1175, 0.4504], ["O", 0.4422, 0.9815, 0.5733], ["Zr", 0.3173, 0.0789, 0.7634], ["O", 0.2377, 0.3471, 0.3593], ["O", 0.1604, 0.0991, 0.4832], ["Zr", 0.978, 0.8805, 0.3011], ["Zr", 0.9048, 0.075, 0.5609], ["O", 0.2702, 0.3574, 0.2446], ["O", 0.4439, 0.097, 0.2896], ["Zr", 0.4526, 0.1648, 0.6364], ["N", 0.9554, 0.3988, 0.6123], ["Zr", 0.9753, 0.4686, 0.7698], ["O", 0.7828, 0.7187, 0.3469], ["N", 0.2901, 0.7173, 0.6331], ["O", 0.6481, 0.3961, 0.2232], ["O", 0.6707, 0.5535, 0.4439], ["O", 0.9439, 0.2106, 0.3825], ["O", 0.071, 0.2934, 0.6886], ["O", 0.4102, 0.7492, 0.4977], ["N", 0.2631, 0.0241, 0.6724], ["O", 0.2595, 0.4323, 0.5837], ["La", 0.9319, 0.804, 0.7897], ["Zr", 0.8288, 0.5228, 0.6401], ["O", 0.1923, 0.0926, 0.8313], ["Zr", 0.166, 0.9327, 0.4097], ["Zr", 0.7023, 0.5552, 0.2845], ["La", 0.0534, 0.2034, 0.7943], ["O", 0.8219, 0.4911, 0.3335], ["O", 0.6763, 0.2195, 0.4945], ["O", 0.2702, 0.243, 0.745], ["La", 0.5345, 0.4544, 0.7373], ["Zr", 0.4494, 0.083, 0.4917], ["O", 0.1123, 0.1252, 0.5857], ["La", 0.0897, 0.6422, 0.2789], ["N", 0.8651, 0.875, 0.5553], ["Zr", 0.8422, 0.2343, 0.6726], ["N", 0.4603, 0.6179, 0.3807], ["N", 0.068, 0.7751, 0.3529], ["O", 0.1272, 0.5722, 0.5175], ["La", 0.2244, 0.7587, 0.8328], ["O", 0.25, 0.9093, 0.4946], ["Zr", 0.1609, 0.1573, 0.672], ["N", 0.3281, 0.6799, 0.2694], ["N", 0.0967, 0.0492, 0.3653], ["O", 0.7067, 0.6914, 0.7558], ["O", 0.5033, 0.4872, 0.5321], ["O", 0.8386, 0.9847, 0.8326], ["O", 0.8404, 0.207, 0.7579], ["O", 0.581, 0.7522, 0.6011], ["Zr", 0.9358, 0.4093, 0.5245], ["O", 0.8538, 0.9696, 0.2893], ["Zr", 0.2714, 0.7668, 0.5509], ["O", 0.7016, 0.1922, 0.3784], ["La", 0.6434, 0.7593, 0.4958], ["Zr", 0.3828, 0.7041, 0.7169], ["O", 0.7091, 0.9261, 0.422], ["Zr", 0.4767, 0.5388, 0.614], ["La", 0.2605, 0.5814, 0.432], ["N", 0.5097, 0.3762, 0.3263], ["N", 0.9553, 0.2306, 0.494], ["Zr", 0.3689, 0.5254, 0.2962], ["La", 0.7885, 0.8122, 0.6653], ["O", 0.5586, 0.9, 0.6989], ["Zr", 0.6204, 0.396, 0.5053], ["O", 0.5702, 0.6304, 0.2665], ["O", 0.4209, 0.0049, 0.8119], ["O", 0.1688, 0.863, 0.7614], ["La", 0.3817, 0.2201, 0.2383], ["Zr", 0.11, 0.2035, 0.4202], ["La", 0.624, 0.9987, 0.7897], ["O", 0.8997, 0.6952, 0.2502], ["O", 0.9613, 0.606, 0.8156], ["O", 0.2791, 0.3753, 0.4637], ["Zr", 0.2911, 0.2804, 0.539], ["O", 0.6963, 0.9958, 0.5289], ["O", 0.9042, 0.4701, 0.4377], ["O", 0.0784, 0.8478, 0.878], ["O", 0.9253, 0.3453, 0.2714], ["N", 0.9398, 0.7094, 0.6789], ["N", 0.1231, 0.0317, 0.2432], ["O", 0.1072, 0.5096, 0.35], ["La", 0.0504, 0.2015, 0.2855], ["O", 0.3638, 0.2972, 0.6338], ["Zr", 0.8761, 0.643, 0.4063], ["O", 0.1091, 0.794, 0.5867], ["N", 0.9824, 0.8012, 0.459], ["O", 0.5003, 0.2217, 0.7232], ["H", 0.8387, 0.3126, 0.251], ["H", 0.077, 0.9989, 0.2046], ["H", 0.3824, 0.7432, 0.2364], ["H", 0.716, 0.4127, 0.1947], ["H", 0.015, 0.7776, 0.9037], ["H", 0.834, 0.9655, 0.8721], ["H", 0.4689, 0.6865, 0.8174], ["H", 0.1638, 0.0223, 0.8609]]}, "definitions": "The barrier for holes is the channel's valence edge less the insulator's, and that for electrons is the insulator's conduction edge less the channel's. By our own rule, the glass's valence edge passes over one filled level for every 20 anions, which in oxides usually puts it 0.2 to 0.7 eV under the highest, and with nitrogen can put it further. Its conduction edge passes over up to as many empty levels that are spread over fewer than ten atoms.", "run_times": ["r²SCAN and HSE06 on the channel in our DFT code, 2 runs (3 to 12 atoms): 8 to 30 s each on 16 vCPUs (AMD EPYC, Intel Xeon).", "melt, quench and vibrations of the glass with PET-MAD, 6 runs (97 atoms): 1,765 to 2,330 s each on 4 vCPUs (AMD EPYC).", "r²SCAN relaxation of the glass in our DFT code, 6 runs (97 atoms): 179 to 598 s each on 16 vCPUs (AMD EPYC).", "levels of the glass in our DFT code, once with HSE06 and twice with dielectric-dependent PBE0, 6 runs (97 atoms): 242 to 508 s each on 16 vCPUs (AMD EPYC, Intel Xeon).", "melt and quench of the film with PET-MAD, 16 runs (116 atoms): 1,036 to 2,234 s each on 4 vCPUs (AMD EPYC, Intel Xeon).", "relaxation of the sheet on the film with PET-MAD and D3, 16 runs (152 atoms): 264 to 747 s each on 4 vCPUs (AMD EPYC, Intel Xeon).", "r²SCAN+rVV10 relaxation of the stack in our DFT code, 16 runs (152 atoms): 82 to 581 s each on 16 vCPUs (AMD EPYC, Intel Xeon)."]}